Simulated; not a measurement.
{"material": "amorphous SiO₂/largely crystalline HfO₂ with an oxide layer of 50% Sr and 50% V", "family": "dipole layers between amorphous silica and largely crystalline hafnia", "design": {"dopant": "V", "codopant": "Sr", "share": 50}, "added_cations_1e14_per_cm2": {"Sr": 3.63, "V": 3.63}, "method": "Learned potentials made this structure. NEP89 quenched the two films, and PET-MAD relaxed them, and then, with every mass set to 25 u, melted the middle of the stack at 5000 K, held it at 3200 K for 4.5 ps, cooled it to 1400 K in 9 ps and then to 100 K, and relaxed it. r²SCAN at 500 eV (PAW, Γ point, dipole correction) then relaxed it for up to 12 steps, towards 0.12 eV/Å. Atoms tagged 0 stayed where the potentials put them, and those tagged 2 moved as one body. The undoped stacks' and crystalline oxides' values were calculated beforehand in the DFT code, with the same PAW files. A threshold shift is the vacuum step of a blank, which is the same stack with a layer of HfO₂, less this stack's.", "check_against_measurements": "This method missed its check: for six elements, differences between mean shifts were 0.32 V off, where 0.25 was allowed and predicting no change gives 0.44. That supports a large change's direction, and not its size. The other quantities are unchecked. Measured with Sr alone, in other stacks: the most negative of five caps of unknown dose (Kirsch et al., Applied Physics Letters, 2008), whose shifts were 0.25 to 0.6 V in size (Sivasubramani et al., VLSI Symposium 2007). No measured shift was compared for V.", "limits": "There is no silicon channel, gate metal or fixed charge, and the layer was put at the interface by hand. The potentials have no explicit long-range electrostatics. PET-MAD's energies favour large dipoles more than r²SCAN's do, so it probably exaggerates differences between layers. The slab's free faces can set its gap. The melt's height is fixed by an assumed volume for each oxide, which the added thickness mostly repeats.", "note": "This is one small glass. Its step scatters from glass to glass by 0.6 to 1.2 V, depending on the layer, so only the mean of many is a prediction. A state's shares are as the DFT code divides it among the atoms, and another division would give other shares.", "zero_of_the_shifts": "The blank only adds HfO₂ to HfO₂, which should shift nothing, yet its vacuum step lies 0.26 ± 0.05 V from that of the stack with no layer, for an unknown cause. So the zero of these shifts is unsure by about that much, and those from the blank were mostly more negative than the measured ones.", "threshold_shift_of_all_cells_V": {"mean": -0.648, "standard_error": 0.08, "cells": 126, "mean_from_the_stack_with_no_layer": -0.387}, "r2SCAN": {"vacuum_step_hafnia_less_silica_eV": 0.698, "slab_gap_eV": 2.467, "highest_filled_state_shares": {"Si": 0.0, "O": 0.95, "Hf": 0.05, "V": 0.0, "Sr": 0.0}, "lowest_empty_state_shares": {"Si": 0.01, "O": 0.29, "Hf": 0.01, "V": 0.68, "Sr": 0.01}, "threshold_shift_V": -1.946, "largest_force_left_eV_per_angstrom": 0.106, "dopants": {"Sr": {"effective_coordination_number": 5.58, "oxygen_bond_angstrom": 2.551, "share_of_its_oxygens_on_Si": 0.32, "share_of_its_oxygens_on_Hf": 0.32}, "V": {"effective_coordination_number": 3.93, "oxygen_bond_angstrom": 1.731, "share_of_its_oxygens_on_Si": 0.13, "share_of_its_oxygens_on_Hf": 0.4}}, "Si_O_Si_bridges": 46, "oxygens_on_one_Si": 4, "O_O_bonds": 0}, "structure_from_the_learned_potentials": {"cell_angstrom": [10.5, 10.5, 29.0], "elements": "Si O O O O O O Si O Si O O Si O Si Si O O O O O O O Si O Si Si Si O Si O O Si O Si O O O Si Si O O O O O O Si Si O O O O O O Si Si O O O O O Si Si O O O O Si O Si O Si Hf O O Hf O O Hf Hf Hf O O Hf O O Hf O O O O O O Hf Hf O O Hf O O O O O O O O Hf O O Hf O O Hf Hf O O Hf O O O O O O Hf O Hf O O O Hf O O O Hf Hf Hf Hf O O O O O Hf Hf V O O O O O O Sr O Sr O O V O Sr O O O Sr V V O", "tags": "1110101010101110100110010101011000111110100101100001110011010011010000012111122211122211212122121112111211122212212212112221211112122121212122221111111111111111111111", "positions_angstrom": [[7.229, 4.107, 11.699], [0.194, 9.038, 11.423], [10.28, 5.859, 13.868], [4.388, 4.452, 5.894], [2.46, 10.322, 11.183], [7.135, 4.186, 5.826], [2.306, 2.353, 11.659], [8.097, 5.47, 6.202], [6.918, 2.554, 11.988], [2.338, 1.19, 5.638], [6.4, 1.428, 9.617], [5.652, 2.505, 7.271], [5.623, 7.402, 9.461], [3.804, 6.207, 12.695], [9.971, 5.269, 12.444], [0.326, 8.301, 8.263], [8.174, 8.19, 11.653], [5.387, 7.601, 7.871], [7.51, 8.94, 6.805], [7.088, 0.042, 11.773], [3.238, 1.444, 14.577], [2.685, 3.723, 7.606], [7.8, 0.941, 7.395], [1.538, 3.609, 10.891], [9.202, 10.196, 5.249], [6.278, 1.299, 11.213], [0.176, 9.542, 5.581], [3.255, 6.303, 11.18], [9.549, 5.746, 5.501], [3.241, 1.232, 10.916], [7.041, 6.618, 9.628], [5.148, 8.707, 5.609], [6.307, 1.23, 8.043], [0.181, 9.492, 7.195], [1.692, 8.953, 10.763], [5.946, 4.948, 12.208], [9.571, 8.128, 9.29], [4.383, 6.551, 10.055], [7.336, 5.206, 8.91], [5.132, 10.328, 5.866], [8.415, 4.735, 12.581], [1.743, 5.409, 5.666], [5.978, 4.854, 8.108], [2.473, 4.931, 10.764], [0.517, 6.892, 7.473], [3.375, 1.646, 9.354], [4.806, 5.14, 13.355], [0.481, 6.482, 5.899], [0.49, 7.967, 5.113], [2.345, 2.781, 5.18], [3.814, 0.568, 5.32], [5.843, 8.726, 10.38], [1.602, 8.77, 9.16], [0.261, 3.977, 11.795], [2.765, 4.144, 6.036], [6.256, 7.944, 6.541], [7.612, 4.179, 10.123], [6.051, 8.506, 13.113], [8.501, 5.274, 7.777], [4.697, 1.135, 11.601], [6.557, 0.323, 5.203], [7.849, 10.387, 6.134], [6.724, 8.954, 11.757], [2.349, 7.617, 11.318], [1.267, 0.123, 5.008], [1.164, 2.917, 9.444], [5.297, 0.058, 7.491], [2.272, 2.344, 8.351], [1.971, 1.234, 7.222], [5.749, 4.013, 6.717], [7.004, 6.656, 5.922], [9.572, 7.927, 10.908], [10.047, 2.108, 23.556], [4.707, 0.368, 20.118], [5.844, 7.964, 16.015], [0.647, 5.552, 19.798], [9.919, 0.353, 20.09], [3.649, 3.857, 23.983], [2.206, 7.356, 22.461], [4.797, 5.605, 23.549], [3.154, 3.628, 18.454], [7.238, 9.095, 18.482], [1.95, 7.339, 20.314], [10.045, 5.607, 23.565], [6.047, 5.606, 21.964], [6.089, 0.355, 23.93], [0.56, 2.066, 19.854], [1.971, 3.809, 20.237], [8.897, 7.358, 23.992], [4.666, 7.245, 20.123], [8.9, 0.364, 23.991], [1.95, 0.311, 20.294], [8.898, 3.856, 23.986], [4.796, 9.103, 23.555], [0.539, 9.101, 19.84], [0.796, 9.101, 21.98], [9.693, 2.165, 18.306], [8.564, 3.84, 18.765], [9.957, 7.28, 19.919], [0.84, 3.859, 23.929], [7.222, 7.337, 20.306], [4.864, 6.065, 17.842], [8.416, 10.495, 16.504], [3.324, 9.104, 22.167], [1.926, 2.015, 18.353], [9.94, 5.327, 18.099], [3.23, 7.411, 18.693], [8.576, 2.108, 22.167], [0.84, 0.357, 23.93], [7.462, 7.358, 22.458], [7.218, 2.194, 18.365], [3.649, 7.355, 23.982], [10.048, 9.107, 23.567], [5.946, 5.649, 19.814], [8.575, 9.11, 22.18], [3.321, 5.606, 22.166], [8.469, 0.413, 18.585], [0.803, 2.106, 21.974], [7.199, 3.883, 20.341], [7.202, 0.413, 20.29], [0.795, 5.61, 21.978], [3.328, 2.104, 22.173], [6.09, 3.862, 23.93], [5.817, 2.115, 19.798], [3.649, 0.354, 23.986], [5.831, 9.102, 19.886], [2.27, 9.342, 14.347], [4.712, 4.003, 19.731], [2.174, 5.591, 18.35], [7.463, 0.358, 22.463], [1.922, 9.027, 18.365], [8.574, 5.609, 22.177], [6.089, 7.352, 23.926], [8.474, 7.428, 18.517], [7.46, 3.859, 22.458], [3.272, 0.301, 18.626], [4.796, 2.106, 23.562], [9.231, 9.171, 14.377], [6.05, 2.112, 21.979], [3.284, 7.296, 16.224], [0.839, 7.358, 23.939], [6.05, 9.102, 21.973], [2.211, 3.855, 22.457], [2.212, 0.354, 22.459], [1.789, 9.401, 15.966], [0.663, 8.071, 16.195], [3.1, 3.858, 16.366], [9.726, 9.186, 18.254], [4.431, 1.999, 18.243], [8.619, 7.652, 16.448], [7.403, 5.589, 18.373], [4.701, 9.884, 14.715], [1.284, 3.201, 14.463], [7.806, 7.074, 14.244], [3.997, 3.794, 13.621], [9.936, 3.866, 20.224], [2.896, 3.045, 14.824], [5.432, 5.684, 14.755], [0.864, 0.768, 13.612], [4.444, 9.052, 18.413], [10.02, 6.414, 11.257], [0.511, 0.052, 15.918], [0.895, 5.645, 16.023], [4.856, 6.682, 16.205], [9.45, 9.211, 16.016], [3.188, 10.292, 16.595]]}, "structure_after_r2SCAN": {"cell_angstrom": [10.5, 10.5, 29.0], "elements": "Si O O O O O O Si O Si O O Si O Si Si O O O O O O O Si O Si Si Si O Si O O Si O Si O O O Si Si O O O O O O Si Si O O O O O O Si Si O O O O O Si Si O O O O Si O Si O Si Hf O O Hf O O Hf Hf Hf O O Hf O O Hf O O O O O O Hf Hf O O Hf O O O O O O O O Hf O O Hf O O Hf Hf O O Hf O O O O O O Hf O Hf O O O Hf O O O Hf Hf Hf Hf O O O O O Hf Hf V O O O O O O Sr O Sr O O V O Sr O O O Sr V V O", "tags": "1110101010101110100110010101011000111110100101100001110011010011010000012111122211122211212122121112111211122212212212112221211112122121212122221111111111111111111111", "positions_angstrom": [[7.266, 3.997, 11.615], [0.296, 9.004, 11.42], [10.345, 5.596, 13.859], [4.388, 4.452, 5.894], [2.577, 10.257, 11.13], [7.135, 4.186, 5.826], [2.268, 2.304, 11.603], [8.097, 5.47, 6.202], [7.107, 2.429, 11.94], [2.338, 1.19, 5.638], [6.437, 1.349, 9.618], [5.652, 2.505, 7.271], [5.615, 7.335, 9.458], [3.8, 5.979, 12.64], [9.98, 5.181, 12.4], [0.326, 8.301, 8.263], [8.233, 8.208, 11.607], [5.387, 7.601, 7.871], [7.51, 8.94, 6.805], [6.979, -0.065, 11.845], [3.339, 1.019, 14.371], [2.685, 3.723, 7.606], [7.8, 0.941, 7.395], [1.492, 3.539, 10.84], [9.202, 10.196, 5.249], [6.301, 1.235, 11.222], [0.176, 9.542, 5.581], [3.258, 6.19, 11.141], [9.549, 5.746, 5.501], [3.258, 1.226, 10.9], [7.039, 6.562, 9.648], [5.148, 8.707, 5.609], [6.307, 1.23, 8.043], [0.181, 9.492, 7.195], [1.785, 8.898, 10.733], [5.869, 4.687, 12.007], [9.601, 8.125, 9.306], [4.386, 6.45, 10.011], [7.346, 5.17, 8.91], [5.132, 10.328, 5.866], [8.374, 4.76, 12.489], [1.743, 5.409, 5.666], [5.978, 4.854, 8.108], [2.414, 4.87, 10.676], [0.517, 6.892, 7.473], [3.389, 1.656, 9.332], [4.807, 4.866, 13.232], [0.481, 6.482, 5.899], [0.49, 7.967, 5.113], [2.345, 2.781, 5.18], [3.814, 0.568, 5.32], [5.832, 8.656, 10.371], [1.634, 8.734, 9.131], [0.181, 3.896, 11.677], [2.765, 4.144, 6.036], [6.256, 7.944, 6.541], [7.664, 4.08, 10.043], [6.107, 8.244, 13.063], [8.501, 5.274, 7.777], [4.717, 1.225, 11.568], [6.557, 0.323, 5.203], [7.849, 10.387, 6.134], [6.727, 8.831, 11.745], [2.427, 7.556, 11.286], [1.267, 0.123, 5.008], [1.114, 2.862, 9.386], [5.297, 0.058, 7.491], [2.272, 2.344, 8.351], [1.971, 1.234, 7.222], [5.749, 4.013, 6.717], [7.004, 6.656, 5.922], [9.642, 7.914, 10.927], [10.378, 1.484, 23.49], [5.033, -0.225, 20.071], [6.057, 7.585, 15.905], [0.97, 4.939, 19.738], [10.236, -0.27, 20.038], [3.981, 3.232, 23.917], [2.538, 6.731, 22.395], [5.129, 4.981, 23.483], [3.446, 3.02, 18.387], [7.533, 8.479, 18.412], [2.267, 6.728, 20.243], [10.377, 4.983, 23.499], [6.378, 4.982, 21.898], [6.42, -0.269, 23.865], [0.871, 1.448, 19.801], [2.3, 3.198, 20.164], [9.229, 6.734, 23.926], [4.99, 6.609, 20.035], [9.232, -0.26, 23.925], [2.264, -0.313, 20.232], [9.23, 3.232, 23.921], [5.127, 8.478, 23.489], [0.854, 8.483, 19.782], [1.128, 8.476, 21.914], [10.001, 1.542, 18.262], [8.881, 3.222, 18.709], [10.277, 6.657, 19.845], [1.172, 3.234, 23.864], [7.552, 6.727, 20.236], [5.214, 5.572, 17.667], [8.718, 9.917, 16.475], [3.656, 8.48, 22.101], [2.229, 1.41, 18.296], [10.25, 4.712, 18.037], [3.534, 6.811, 18.632], [8.908, 1.484, 22.102], [1.172, -0.267, 23.864], [7.794, 6.733, 22.392], [7.524, 1.573, 18.295], [3.98, 6.731, 23.916], [10.379, 8.482, 23.501], [6.277, 5.04, 19.766], [8.907, 8.485, 22.114], [3.652, 4.982, 22.1], [8.78, -0.198, 18.552], [1.135, 1.482, 21.908], [7.517, 3.256, 20.272], [7.518, -0.205, 20.224], [1.126, 4.986, 21.912], [3.659, 1.48, 22.107], [6.421, 3.238, 23.864], [6.136, 1.516, 19.734], [3.981, -0.271, 23.92], [6.144, 8.496, 19.83], [2.515, 8.843, 14.364], [5.035, 3.43, 19.604], [2.494, 4.986, 18.269], [7.795, -0.266, 22.397], [2.219, 8.417, 18.278], [8.906, 4.984, 22.111], [6.42, 6.728, 23.86], [8.773, 6.82, 18.468], [7.792, 3.234, 22.392], [3.589, -0.288, 18.602], [5.127, 1.481, 23.496], [9.615, 8.704, 14.349], [6.381, 1.488, 21.913], [3.493, 6.867, 16.225], [1.171, 6.734, 23.873], [6.381, 8.477, 21.907], [2.543, 3.231, 22.391], [2.544, -0.27, 22.393], [2.096, 8.808, 16.0], [0.931, 7.49, 16.162], [3.348, 3.256, 16.271], [10.028, 8.565, 18.201], [4.739, 1.4, 18.184], [8.895, 7.094, 16.376], [7.713, 4.974, 18.307], [4.927, 9.611, 14.737], [1.359, 2.778, 14.476], [7.887, 6.833, 14.215], [3.984, 3.53, 13.51], [10.257, 3.257, 20.159], [2.998, 2.613, 14.706], [5.551, 5.351, 14.584], [0.94, 0.178, 13.769], [4.734, 8.46, 18.385], [10.071, 6.402, 11.287], [0.816, -0.53, 16.029], [1.024, 5.108, 15.968], [5.074, 6.289, 16.11], [9.774, 8.639, 16.016], [3.477, 9.785, 16.571]]}, "run_times": ["melt and quench of 2 cells with the learned potential PET-MAD, 64 runs (166 atoms): 2,007 to 5,670 s each on 4 vCPUs (AMD EPYC, Intel Xeon).", "r²SCAN relaxation, 128 runs (166 atoms): 115 to 1,144 s each on 16 vCPUs (AMD EPYC, Intel Xeon).", "HSE06 single point, 4 runs (166 atoms): 723 to 1,045 s each on 16 vCPUs (AMD EPYC, Intel Xeon)."]}